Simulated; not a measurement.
{"formula": "Ba4P3", "space_group": "Pbam", "property": "electric field gradients and quadrupole couplings", "method": {"name": "r²SCAN+rVV10", "program": "dft", "known_error": "In our tests on 74 crystals, 83 quadrupole couplings of various elements lay typically 10% from the measured ones, and within 25% four times in five, though small ones can be far off."}, "notes": ["The gradients are for atoms at rest. Vzz is the tensor's principal value of largest size. A coupling is the size of eQVzz/h, for the isotope's tabulated quadrupole moment Q (Stone, IAEA, INDC(NDS)-0833, 2021). A site's number counts its element's sites in the structure's order."], "caution": "Some of these results are doubtful; see the notes after them.", "values": {"sites": {"Ba1": {"Vzz_1e21_V_per_m2": -15.6, "asymmetry": 0.01, "Vzz_axis": "towards a neighbouring P", "isotope": "137Ba", "quadrupole_coupling_size_MHz": 89.1, "highest_NQR_line_MHz": 44.5}, "Ba2": {"Vzz_1e21_V_per_m2": -7.32, "asymmetry": 0.21, "Vzz_axis": "along c", "isotope": "137Ba", "quadrupole_coupling_size_MHz": 41.8, "highest_NQR_line_MHz": 21.0}, "Ba3": {"Vzz_1e21_V_per_m2": -6.42, "asymmetry": 0.53, "Vzz_axis": "along c", "isotope": "137Ba", "quadrupole_coupling_size_MHz": 36.6, "highest_NQR_line_MHz": 19.2}, "Ba4": {"Vzz_1e21_V_per_m2": -15.4, "asymmetry": 0.38, "Vzz_axis": "along c", "isotope": "137Ba", "quadrupole_coupling_size_MHz": 87.6, "highest_NQR_line_MHz": 44.9}, "Ba5": {"Vzz_1e21_V_per_m2": 10.0, "asymmetry": 0.69, "Vzz_axis": "at 89° to its shortest bond (to P)", "isotope": "137Ba", "quadrupole_coupling_size_MHz": 57.2, "highest_NQR_line_MHz": 30.8}, "Ba6": {"Vzz_1e21_V_per_m2": 5.56, "asymmetry": 0.98, "isotope": "137Ba", "quadrupole_coupling_size_MHz": 31.7, "highest_NQR_line_MHz": 18.2}, "P1": {"Vzz_1e21_V_per_m2": 11.3, "asymmetry": 0.26}, "P2": {"Vzz_1e21_V_per_m2": -2.26, "asymmetry": 0.17}, "P3": {"Vzz_1e21_V_per_m2": 9.28, "asymmetry": 0.29}, "P4": {"Vzz_1e21_V_per_m2": -2.17, "asymmetry": 0.04}, "P5": {"Vzz_1e21_V_per_m2": 3.65, "asymmetry": 0.28}}}, "structure": {"cell": {"a": 12.553, "b": 13.217, "c": 11.294}, "sites": [["Ba", "4e", 0, 0, 0.1827], ["Ba", "4g", 0.1068, 0.2934, 0], ["Ba", "4g", 0.2255, 0.5829, 0], ["Ba", "4h", 0.1227, 0.1296, 0.5], ["Ba", "8i", 0.096, 0.7367, 0.2815], ["Ba", "8i", 0.172, 0.4336, 0.3182], ["P", "4f", 0, 0.5, 0.1014], ["P", "4g", 0.1371, 0.8609, 0], ["P", "4h", 0.0333, 0.5792, 0.5], ["P", "4h", 0.1373, 0.887, 0.5], ["P", "8i", 0.1648, 0.1785, 0.236]], "relaxed_in": "r²SCAN+rVV10", "starting_structure": "a calculated one from the Materials Project"}, "ground_state": {"method": "r²SCAN+rVV10", "program": "dft", "energy_above_hull_meV_per_atom": 0, "magnetic_order": "none"}, "notes_on_the_results": {"notes": ["Where the asymmetry is near 1, Vzz's sign and axis say little.", "The remaining notes are on the crystal's structure and ground state.", "Learned potentials relaxed some other structures of this formula and put them higher, and DFT didn't calculate them, so one may still be lower.", "At its size, the gap in r²SCAN+rVV10 is typically 20 to 40% too narrow, by our tests, and can be under half the real one."]}, "run_times": {"this_property": ["r²SCAN+rVV10 single point with electric field gradients (56 atoms, 24 k-points): 48 s on 16 vCPUs (AMD EPYC)."]}}